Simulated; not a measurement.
{"formula": "CdGeAs0.208P1.792", "space_group": "I-42d", "property": "random alloy", "of": {"alloy": "CdGe(As1-xPx)2", "x": 0.896}, "method": {"name": "r²SCAN+rVV10 on a special quasirandom cell of 96 atoms, at 0 K and without the entropy of mixing; the gap is HSE06's without spin–orbit coupling, self-consistent on one k-point, plus what a dense mesh adds in the end members, and with degenerate band edges averaged", "program": "The DFT code, and icet 4.0 for the arrangement", "known_error": "In our tests on 14 alloys of tetrahedral semiconductors, the gap (with spin–orbit coupling, where that was calculated) was on average 0.2 eV narrower than the measured one (mostly at low temperature); outside the nitrides the bowing was on average 0.1 eV off, and usually too small; and six alloys' interaction parameters lay on average 0.03 eV from those fitted to phase diagrams, usually above."}, "notes": ["The distances are means over each shared site's 4 nearest atoms.", "Coordinates of k are in the reciprocal axes of the conventional cell."], "structure": {"cell": {"a": 5.763, "c": 10.829}, "sites": [["Cd", "4a", 0, 0, 0], ["Ge", "4b", 0, 0, 0.5], [{"As": 0.104, "P": 0.896}, "8d", 0.2826, 0.25, 0.125]], "relaxed_in": "r²SCAN+rVV10", "starting_structure": "one between the relaxed CdGeAs2 and CdGeP2, both begun in the structure of CdGeAs2, which is a calculated one from the Materials Project"}, "values": {"band_gap_eV": 1.6, "band_gap_with_spin_orbit_eV": 1.59, "gap_type": "direct", "valence_top_at": "Γ", "conduction_bottom_at": "Γ", "gaps_to_the_conduction_edge_at_other_points_eV": {"zone-boundary point k = (0.5, 0.5, 0)": 1.89}, "bowing_at_this_x_eV": 0.24, "end_members_gaps_in_this_structure_eV": {"CdGeAs2": 0.52, "CdGeP2": 1.75}, "mixing_energy_meV_per_atom": 1.7, "interaction_parameter_eV_per_shared_site": 0.036, "formation_energy_eV_per_atom": -0.153, "density_g_per_cm3": 4.73, "volume_Å3_per_atom": 22.48, "volume_above_vegards_law_percent": 0.0, "mean_nearest_neighbour_distances_Å": {"Cd–As": 2.62, "Cd–P": 2.55, "Ge–As": 2.41, "Ge–P": 2.33}}, "ground_state": {"method": "r²SCAN+rVV10", "program": "dft", "energy_above_hull_meV_per_atom": 2}, "notes_on_the_results": {"notes": ["The structure is the supercell's average, in CdGeAs2's symmetry, and the atoms lie up to 0.12 Å from its sites. A learned potential took the relaxation's first steps, and DFT finished it.", "The formation energy is relative to hcp Cd, diamond Ge, black P (measured enthalpies usually start from red P or else from white P, which lies higher) and grey As."]}, "run_times": {"this_property": ["r²SCAN+rVV10 single point, 5 runs (8 atoms): from 4 s (75 k-points, light settings) to 9 s (256 k-points) on 4 vCPUs (AMD EPYC), summing to 35 s.", "r²SCAN+rVV10 relaxation (8 atoms, 200 k-points, 5 steps): 9 s on 16 vCPUs (AMD EPYC).", "r²SCAN+rVV10 single point with band energies, 3 runs (8 atoms, 147 k-points): from 8 s (bands at 3 k-points) to 13 s (bands at 70 k-points) on 4 vCPUs (AMD EPYC), summing to 30 s.", "The learned potential PET-MAD, first guess at the structure, which DFT may not use (8 atoms): 19 s on 4 vCPUs (AMD EPYC).", "r²SCAN+rVV10 single point, 4 runs (8 atoms): from 10 s (245 k-points) to 14 s (96 k-points) on 4 vCPUs (AMD EPYC), summing to 46 s.", "r²SCAN+rVV10 relaxation (8 atoms, 75 k-points, 5 steps): 11 s on 4 vCPUs (AMD EPYC).", "r²SCAN+rVV10 relaxation (96 atoms, 2×2×2 k-mesh, 4 steps): 95 s on 16 vCPUs (AMD EPYC).", "r²SCAN+rVV10 single point with band energies, 4 runs (8 atoms): from 8 s (75 k-points, bands at 8 k-points) to 12 s (75 k-points, bands at 38 k-points) on 4 vCPUs (AMD EPYC), summing to 38 s.", "r²SCAN+rVV10 single point with band energies (96 atoms, 1 k-point, bands at 3 k-points): 22 s on 16 vCPUs (AMD EPYC).", "The learned potential PET-MAD, relaxations of the shaken end members, with the choice of their supercell (96 atoms): 58 s on 4 vCPUs (AMD EPYC).", "HSE06 single point with band energies, 4 runs (8 atoms, bands at 4 k-points): from 15 s (12 k-points) to 30 s (75 k-points) on 16 vCPUs (AMD EPYC), summing to 94 s.", "icet and the learned potential PET-MAD, search for a special quasirandom structure, and its relaxation to start DFT from (96 atoms): 57 s on 4 vCPUs (AMD EPYC).", "r²SCAN+rVV10+SOC single point with band energies, 2 runs (8 atoms, 12 k-points, bands at 4 k-points): 18 to 24 s each on 4 vCPUs (AMD EPYC).", "r²SCAN+rVV10+SOC single point with band energies (96 atoms, 1 k-point, bands at 1 k-point): 91 s on 16 vCPUs (AMD EPYC).", "HSE06 single point with unfolded bands (96 atoms, 1 k-point, bands at 2 k-points): 19 min on 32 vCPUs (AMD EPYC).", "Together these used 12 vCPU-hours.", "Its runs, timed or not, include those on its pure end members."]}}